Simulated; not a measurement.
{"formula": "Zn3Se2S", "space_group": "Cc", "property": "point defect", "of": {"defect": "Cr on Zn's site", "site": ["Zn", "4a", 0.0186, 0.4165, 0.0135]}, "method": {"name": "HSE06 supercell at one k-point, with the atoms held where r²SCAN left them after a search in PBEsol, and corrected for its size", "program": "VASP 6.6.1, with our DFT code for the band gap and the permittivities, and pydefect 0.10.1 for the correction", "known_error": "Twelve levels of V to Ni in five semiconductors, none an oxide or halide, lay 0.2 eV too near the valence band on average and up to 0.75."}, "notes": ["Charges from +4 to −2 were calculated, in a supercell of 48 atoms whose images lie 10.4 Å apart. There, at one mean-value k-point, away from Γ, VASP relaxed 37 defect structures with PBEsol, and then, with r²SCAN, the best at each charge that the defect held. A relaxation stops, often at its first step in the second functional, once it is predicted to gain under 4 meV more in the first or 8 meV in the second, and that gain is counted. One that runs out of steps may have up to 50 meV left. The size correction (after Kumagai and Oba) uses a static permittivity of 9.2. Of three sites it is on the one that is lowest at a charge of +4, by 0.04 and 0.10 eV in PBEsol. Its other charges were started only there, and on another site its levels may differ.", "Where Cr has a partly filled d or f shell, its levels are less sure, since its structures and spins come from semilocal functionals, and a hybrid too can misplace such a shell.", "Only the nearest neighbours are listed, so longer bonds may be left out.", "The remaining notes are on the crystal's structure and ground state.", "The gap in r²SCAN is typically 20 to 30% too narrow, by our tests."], "caution": "Some of these results are doubtful; see the notes after them.", "values": {"host_band_gap_eV": 2.67, "stable_charges": [1, 0, -1], "transition_levels": [{"charges": "+1/0", "above_valence_band_eV": 0.56, "below_conduction_band_eV": 2.11}, {"charges": "0/-1", "above_valence_band_eV": 2.29, "below_conduction_band_eV": 0.39}]}, "structure": {"cell": {"a": 6.825, "b": 11.823, "c": 6.822, "beta": 109.44}, "sites": [["Zn", "4a", 0, 0.0775, 0], ["Zn", "4a", 0.0034, 0.2432, 0.513], ["Zn", "4a", 0.0186, 0.4165, 0.0135], ["Se", "4a", 0.3817, 0.084, 0.1335], ["Se", "4a", 0.3826, 0.2521, 0.6334], ["S", "4a", 0.3823, 0.4187, 0.1342]], "relaxed_in": "r²SCAN", "starting_structure": "a calculated one from the Alexandria database"}, "ground_state": {"method": "r²SCAN", "program": "our DFT code", "energy_above_hull_meV_per_atom": 5, "magnetic_order": "none"}, "notes_on_the_results": {"notes": ["VASP then ran HSE06 on six of the defect's structures and on the perfect cell, with the atoms held. Those are the states that were stable in r²SCAN or might become so, with any other spin that lay lowest in PBEsol but that neither of the two could hold, and the hybrid hasn't tested any other charge. The valence-band top is the perfect cell's highest level, moved by r²SCAN's step from its k-point to the true top, and the gap of 2.7 eV is HSE06's by our DFT code.", "As the Fermi level rises through the gap, the defect's charge goes from +1 to 0, then −1. (+1/0) lies 0.56 eV above the valence-band top and 2.11 eV below the conduction-band bottom. (0/−1) lies 2.29 eV above the valence-band top and 0.39 eV below the conduction-band bottom.", "Counting from the valence-band top, the study from r²SCAN's energies, in the same gap, has (+2/+1) at 0.05 eV; (+1/0) at 0.91 eV; (0/−1) at 2.18 eV.", "At a charge of +1, with three unpaired electrons and 88% of the atoms' spin on one Cr, it has 1 S at 2.33 Å and 3 Se at 2.45 Å, where Zn had 1 S at 2.34 Å and 3 Se at 2.45 Å. At a charge of 0, with four unpaired electrons and 96% of the atoms' spin on one Cr, it has 1 S at 2.40 Å and 3 Se at 2.49 to 2.54 Å, where Zn had 1 S at 2.34 Å and 3 Se at 2.45 Å. At a charge of −1, with five unpaired electrons and 95% of the atoms' spin on one Cr, it has 1 S at 2.40 Å and 3 Se at 2.54 to 2.57 Å, where Zn had 1 S at 2.34 Å and 3 Se at 2.45 Å.", "In HSE06 some of the charge is in a band at a charge of +4 and −2, so those are left out.", "HSE06 often makes so wide a gap too narrow, by a few tenths of an eV or, in the widest, by over 2 eV, so levels may lie further from one edge or both than is given, and one just inside the true gap may be missed."]}, "run_times": {"this_property": ["Our DFT code, r²SCAN single point (12 atoms, 36 k-points): 8 s on 4 vCPUs (AMD EPYC 9R45).", "Our DFT code, HSE06 single point with band energies (12 atoms, 36 k-points, bands at 1 k-point): 87 s on 16 vCPUs (AMD EPYC).", "Our DFT code, r²SCAN single point with band energies (12 atoms, 80 k-points, bands at 4 k-points): 19 s on 4 vCPUs (Intel Xeon).", "Our DFT code, r²SCAN DFPT Γ-point phonons, permittivity and Born charges with their ground state (12 atoms, 4×4×4 k-mesh, 6×6×6 k-mesh for the density and further k-points of its own for the field's response): 2.6 min on 16 vCPUs (AMD EPYC).", "pydefect, finite-size charge corrections, 43 runs: 2 to 3 s each on 4 vCPUs, summing to 94 s.", "Its runs, timed or not, include those on the perfect crystal, and the semilocal search for the defect's structures."]}}